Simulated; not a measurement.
{"formula": "MgCuAu2", "space_group": "P4/mmm", "property": "plasma frequency and Fermi velocity", "method": {"name": "r²SCAN", "program": "The DFT code and BoltzTraP2 26.3.1", "known_error": "In our tests on 28 metals, its plasma frequencies missed the measured ones by 13% in the median and were mostly too high, most of all in the magnets Fe and FeSn, at 1.7 and 2.6 times the measured."}, "notes": ["BoltzTraP2 interpolated the bands from 288 irreducible k-points. The sums over the Fermi surface are at 300 K, without spin–orbit coupling. The plasma frequency is Drude's, unscreened. All electrons are taken to have one mean free path λ, which isn't calculated. Correlations that make electrons heavier are left out."], "structure": {"cell": {"a": 3.253, "c": 6.009}, "sites": [["Mg", "1a", 0, 0, 0], ["Cu", "1b", 0, 0, 0.5], ["Au", "2h", 0.5, 0.5, 0.2622]], "relaxed_in": "r²SCAN", "starting_structure": "a calculated one from the Alexandria database"}, "values": {"plasma_frequency_eV": 7.86, "rms_fermi_velocity_1e5_m_per_s": 11.9, "resistivity_times_mean_free_path_1e-16_ohm_m2": 9.91, "lowest_plasma_frequency_eV": 7.7, "highest_plasma_frequency_eV": 8.18, "resistivity_times_mean_free_path_along_best_axis_1e-16_ohm_m2": 9.4, "resistivity_times_mean_free_path_along_worst_axis_1e-16_ohm_m2": 10.2}, "ground_state": {"method": "r²SCAN", "program": "dft", "energy_above_hull_meV_per_atom": 25, "magnetic_order": "none"}, "notes_on_the_results": {"notes": ["The plasma frequency is 7.70 eV in the ab plane and 8.18 along c, with a root mean square of 7.86. On their own k-mesh, these sums have 0.26 states per eV and atom at the Fermi level.", "The resistivity times λ is 10.2 × 10⁻¹⁶ Ω m² in the ab plane and 9.40 along c, with a harmonic mean of 9.91."]}, "run_times": {"this_property": ["r²SCAN single point with band energies, 3 runs (4 atoms, 720 k-points): from 12 s (bands at 320 k-points) to 18 s (bands at 288 k-points) on 4 vCPUs (Intel Xeon), summing to 45 s.", "BoltzTraP2, band interpolation and Boltzmann transport, 2 runs (4 atoms, 4 bands): 8 s (288 irreducible k-points) and 10 s (126 irreducible k-points) on 4 vCPUs (AMD EPYC).", "Together these used 4.2 vCPU-minutes."]}}